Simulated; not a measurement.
{"formula": "LaRu2As2", "space_group": "I4/mmm", "property": "optical response and colour of a metal", "method": {"name": "r²SCAN", "program": "dft", "known_error": "In our tests on 21 metals, its reflectance near 633 nm missed the measured one by 4 percentage points in the median, but by 19 to 28 in copper, TiN and AuAl₂, and in an earlier test by 38 in VN."}, "notes": ["The spectrum is that of independent particles, without local fields or spin–orbit coupling. The free electrons' damping isn't calculated, but taken as 0.1 eV. The transitions between bands are smeared by 0.1 eV, and their lifetimes, which would smooth peaks and dips, are left out.", "A reflectance is a flat surface's at normal incidence, and the colour is that of its mirror reflection in daylight. They and ε are means over polarisations. The film is free-standing and has that mean ε, and the sunlight is AM1.5G. The sphere is far smaller than the wavelength, and a value for a range is a mean over photon energy. The dip is the lowest clear local minimum from 390 to 750 nm, and its place is only rough.", "r²SCAN misplaces the f levels of La, so the transitions from or to them are unreliable.", "The lowest plasmon is taken as the first energy at which ε₁ rises through zero with an ε₂ under 2, or under 5 if that zero is sharp. The strongest peak of energy loss can lie far higher. Over 8 eV ε₁ often grazes zero, so the plasmon can be many eV wide, and another zero could have counted. Its energy hasn't been tested against measurement."], "values": {"unscreened_plasma_energy_of_free_electrons_eV": 4.18, "least_unscreened_plasma_energy_over_polarisations_eV": 3.46, "polarisation_of_plasmon_and_onset": "along c", "lowest_plasmon_eV": 15.55, "interband_onset_eV": null, "reflectance_percent": {"450 nm": 45, "550 nm": 48, "633 nm": 44, "650 nm": 45}, "permittivity_at_633_nm": {"ε1": 8.5, "ε2": 15}, "dip_in_reflectance": {"wavelength_nm": 620, "reflectance_percent": 44}, "interband_ε2": {"0.5 eV": 18, "0.75 eV": 17, "1 eV": 15, "1.25 eV": 13, "1.5 eV": 15, "2 eV": 15, "3 eV": 9.2, "5 eV": 9.8}, "colour_CIELAB": {"L*": 74, "a*": -5, "b*": 2, "C*": 5}, "sunlight_absorbed_by_an_opaque_piece_percent": 50, "daylight_through_a_10_nm_film_percent": 23, "width_of_hyperbolic_range_eV": 0.0, "absorption_of_a_small_sphere_in_water_um2_per_um3": {"400 to 700 nm": 15, "700 to 1350 nm": 7.1}, "mean_interband_ε2_from_800_to_2500_nm": 16}, "structure": {"cell": {"a": 4.176, "c": 10.943}, "sites": [["La", "2a", 0, 0, 0], ["Ru", "4d", 0, 0.5, 0.25], ["As", "4e", 0, 0, 0.362]], "relaxed_in": "r²SCAN", "starting_structure": "a calculated one from the Materials Project"}, "ground_state": {"method": "r²SCAN", "program": "dft", "energy_above_hull_meV_per_atom": 8, "magnetic_order": "none"}, "notes_on_the_results": {"notes": ["The free electrons' plasma energy is 4.18 eV (3.5 across c and 5.3 along c). The plasmon is given for light polarised along c, where the crystal conducts best. That polarisation's ε₁ first rises through zero at 1.64 eV, but with an ε₂ of 9.3 that is too damped to count as a plasmon. The lowest zero that is sharp, or has little loss, is the plasmon at 15.55 eV.", "Up to 8 eV, the mean ε₂ of the transitions between bands has local peaks of 21 at 2.3 eV and 11 at 5.5 eV. For light polarised along c, the ε₂ of the transitions between bands is already over 1 at 0.3 eV, the lowest energy that is looked at, so no onset is given. A clear window, in which it stays under 1 just above the plasmon, is looked for only where the plasmon lies under 5 eV.", "At 633 nm, depending on the polarisation, it reflects 47% across c and 39% along c, a contrast of 8 points.", "The absorption of a small sphere of it in water has no strong, clear peak between 0.5 and 5 eV, but rises to 44 μm² per μm³ by 5 eV. The sphere's plasmon needs ε₁ near −3.5 and a small ε₂.", "From 0.62 eV to 1.64 eV, ε₁ is negative for one polarisation and positive for another, and that is the widest of several such stretches. But to count as hyperbolic it has to be larger in size than ε₂ in both, and no such range is 0.05 eV wide. Within that stretch it comes nearest at 1.28 eV, where ε is 13 + 17i across c and −7.6 + 9.1i along c."]}, "run_times": {"this_property": ["r²SCAN single point with independent-particle optics (5 atoms, 800 k-points, 51 empty bands): 15 min on 4 vCPUs (AMD EPYC)."]}}